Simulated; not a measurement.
{"formula": "La2Hf2O7", "space_group": "Fd-3m", "property": "the electronic and static permittivities, Born charges and optical vibrations at Γ", "method": {"name": "the dielectric response, starting from the crystal as relaxed in HSE06+D3", "program": "our DFT code", "run_in": "HSE06+D3", "as_run": ["Our DFT code calculated the response to a field and the vibrations at Γ by perturbation theory in HSE06+D3, for the relaxed crystal. The force constants come from a coarser k-mesh than usual, and are corrected by the change that r²SCAN shows between the two."], "by_quantity": ["birefringence: HSE06+D3, of the electrons alone, at long wavelengths; in size", "refractive index: HSE06+D3, of the electrons alone, at long wavelengths"], "in_general": "Perturbation theory gives the electronic permittivity and, except in most magnets, the Born charges. Where it can't take the ground state's functional, another stands in. Harmonic vibrations give the ions' part. Against measurements, r²SCAN's electronic permittivity was typically 5% off (HSE06's 2%), at worst 31% high or 66% low, and the top frequency 3%. Across 120 crystals, r²SCAN's static permittivity was typically 4% off below 20, and 21% above. Our DFT code gives the electrons' response and force constants. A repeat uses VASP. Our own scripts take slopes where runs give only forces or Berry phases, impose symmetry and sum rules, find the modes, and apply Gonze and Lee's formulas."}, "notes": ["Our DFT code calculated the response to a field and the vibrations at Γ by perturbation theory in HSE06+D3, for the relaxed crystal. The force constants come from a coarser k-mesh than usual, and are corrected by the change that r²SCAN shows between the two."], "values": {"electronic_permittivity": 4.07, "static_permittivity": 23.8, "refractive_index": 2.018, "birefringence": 0, "lowest_optical_vibration_at_Γ_in_cm⁻¹": 58, "highest_vibration_at_Γ_without_the_longitudinal_shift_in_cm⁻¹": 781, "highest_vibration_at_Γ_with_the_longitudinal_shift_in_cm⁻¹": 781}, "structure": {"origin_choice": 2, "cell": {"a": 10.685}, "sites": [["La", "16c", 0, 0, 0], ["Hf", "16d", 0.5, 0.5, 0.5], ["O", "8a", 0.125, 0.125, 0.125], ["O", "48f", 0.4189, 0.125, 0.125]], "relaxed_in": "HSE06+D3", "starting_structure": "a calculated one from the Materials Project"}, "notes_on_the_results": {"notes": ["Electronic permittivity ε∞, with the ions held: 4.07. Well below the gap and above the vibrations, the mean gives a refractive index of 2.018.", "Born charges in e, as means over directions: La +4.10, Hf +5.35 (principal values +4.67, +5.68 and +5.68), O1 −2.81, O2 −2.68 (principal values −3.69, −2.41 and −1.94).", "Static permittivity, with the ions free and the cell held: 23.8. Of the 19.7 that the ions add to the mean, 8.42 comes from the vibration at 304 cm⁻¹ (kinetic energy 56% O, 32% Hf and 12% La), 5.92 from that at 173 cm⁻¹ (58% Hf, 29% O and 13% La) and 3.22 from that at 138 cm⁻¹ (84% La). The lowest vibration that adds 0.1 or more is at 90 cm⁻¹ (50% Hf and 45% La), and adds 1.11. The polar vibrations' mean frequency, weighted by what each adds and taken over inverse squares, is 182 cm⁻¹.", "Optical vibrations at Γ, without the longitudinal shift, run from 58 to 781 cm⁻¹, and number 63. The lowest one's kinetic energy is 97% La, and the highest one's 100% O. With the field that a long polar wave brings, the polar vibrations reach 672 cm⁻¹ at most, so the highest frequency is still the 781 of one that isn't polar."]}, "run_times": {"this_calculation": ["Our DFT code, HSE06+D3 DFPT Γ-point phonons with their ground state (22 atoms, 16 k-points): 3.1 min on 16 vCPUs (AMD EPYC).", "Our DFT code, r²SCAN DFPT Γ-point phonons with their ground state, 2 runs (22 atoms): 24 s (3×3×3 k-mesh) and 25 s (16 k-points) on 16 vCPUs (AMD EPYC).", "Our DFT code, HSE06 single point (22 atoms, 2×2×2 k-mesh): 8 s on 16 vCPUs (AMD EPYC).", "Our DFT code, HSE06 DFPT permittivity and Born charges with their ground state (22 atoms, 2×2×2 k-mesh, 4×4×4 k-mesh for the field's response in a reduced basis, 2×2×2 k-mesh for the exact exchange in that response): 28 min on 16 vCPUs (Intel Xeon).", "Together these used 8.5 vCPU-hours."]}}